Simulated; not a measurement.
{"formula": "Pb3TeO4I2", "space_group": "Amm2", "property": "refractive index and optical absorption", "method": {"name": "r²SCAN by independent particles, moved to HSE06's gap, without excitons, local fields, phonons or spin–orbit coupling", "program": "dft", "known_error": "In our tests on 54 crystals with direct gaps over 1.2 eV, it missed the refractive index measured below the gap by 3% on average, while Abbe numbers were about a quarter too high, and absorption near the edge was often only half the measured."}, "notes": ["The onsets share the error of HSE06's gap. In our tests on ten halides of Tl or Pb, HSE06 without spin–orbit coupling missed the measured gap by 0.3 eV on average, either way.", "In our tests on five halides of Tl or Pb, HSE06's gap with the coupling was 0.4 to 1.0 eV narrower than the measured one.", "The remaining notes are on the crystal's structure and ground state.", "The gap in r²SCAN is typically 20 to 30% too narrow, by our tests.", "With spin–orbit coupling a gap in r²SCAN is usually too narrow, so it needn't be nearer the real one than the gap without."], "caution": "Some of these results are doubtful; see the notes after them.", "values": {"refractive_index_at_long_wavelengths": 2.44, "electronic_permittivity": 5.97, "refractive_index_at_589_nm": 2.6, "refractive_index_at_589_nm_by_polarisation": {"along a": 2.65, "along b": 2.64, "along c": 2.49}, "birefringence_at_long_wavelengths": 0.133, "birefringence_at_589_nm": 0.164, "abbe_number": 12, "onset_of_direct_absorption_at_1_per_μm_eV": 3.04, "onset_above_band_gap_eV": 0.43, "onset_of_direct_absorption_at_10_per_μm_eV": 3.61, "direct_absorption_at_589_nm_per_μm": 0, "efficiency_of_an_ideal_solar_cell_0.5_μm_thick_by_direct_absorption_percent": 3.6}, "structure": {"cell": {"a": 5.73, "b": 5.75, "c": 13.813}, "sites": [["Pb", "2a", 0, 0, 0], ["Pb", "2a", 0, 0, 0.3099], ["Pb", "2b", 0.5, 0, 0.5025], ["Te", "2b", 0.5, 0, 0.8463], ["I", "2a", 0, 0, 0.6542], ["I", "2b", 0.5, 0, 0.1651], ["O", "8f", 0.2712, 0.2274, 0.9036]], "relaxed_in": "r²SCAN", "starting_structure": "a calculated one, made by putting other elements into a structure from the Materials Project or the Crystallography Open Database and relaxing it with the learned potential PET-OMat"}, "ground_state": {"method": "r²SCAN", "program": "dft", "energy_above_hull_meV_per_atom": 0, "magnetic_order": "none"}, "notes_on_the_results": {"notes": ["Every transition is moved up by 0.45 eV, which makes the least direct gap 2.98 eV, as in HSE06. The band gap in HSE06 is 2.61 eV, and without phonons nothing is absorbed between the two.", "The transition across r²SCAN's least direct gap, at Γ, is weak: its Kane energy 2|p|²/m is 0.59 eV, as a mean over polarisations (0.00 along a, 0.00 along b and 1.8 along c). The first transition at that point whose mean Kane energy is 1 eV or more lies 0.17 eV higher.", "Some polarisation reaches 1 per μm at 2.99 eV, and at 3.09 eV all of them do, a spread of 0.10 eV. By axis, it is first reached at 3.09 eV along a, 3.05 eV along b and 2.99 eV along c.", "Up to 10 eV, the mean ε₂, smoothed by 0.1 eV, has peaks of 10 at 5.5 eV and 9.7 at 6.1 eV.", "Sunlight (AM1.5G) offers 5.0 mA/cm² above the band gap of 2.61 eV, of which a film 500 nm thick on a mirror, with no reflection at its front, absorbs 1.7 by direct transitions. With only the radiative loss of a perfect absorber with that gap, a film's efficiency would be 3.6%. With so indirect a gap a real film also absorbs with a phonon's help, as silicon does, and could be far more efficient.", "Local fields, which are strong in a molecule or a molecular ion, would lower the index most along its bonds, and can halve the birefringence. If p, d or f levels of Pb, Te and I form a band edge, spin–orbit coupling mixes them, which can brighten a weak or forbidden transition, though not one that parity forbids, and can shrink the spread between polarisations.", "Spin–orbit coupling, which is left out, narrows the least direct gap by 0.47 eV, and may move the onsets by as much. The Abbe number would be lower, with the edge so near to blue light. A solar cell's efficiency could be far from this one."]}, "run_times": {"this_property": ["HSE06 single point with band energies (10 atoms, 36 k-points, bands at 7 k-points): 13 s on 16 vCPUs (AMD EPYC).", "r²SCAN single point with independent-particle optics (10 atoms, 72 k-points, 36-point k-mesh for the optics, 101 bands, k·p interpolation between the k-points): 87 s on 4 vCPUs (Intel Xeon).", "r²SCAN single point with independent-particle optics (10 atoms, 72 k-points, 1 k-point for the optics, 20 empty bands): 30 s on 4 vCPUs (Intel Xeon).", "Together these used 11 vCPU-minutes."]}}